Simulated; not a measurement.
{"formula": "BaLa2CrO5", "space_group": "Immm", "property": "electronic permittivity and Born charges", "method": {"name": "HSE06 perturbation theory, with the ions held, on the structure from r²SCAN+U (U = 1 eV on Cr), in its magnetic order and averaged over that order's domains", "program": "dft", "known_error": "In our tests of HSE06 on 15 magnetic insulators, beside four in which it gave no value or didn't finish, the electronic permittivity was typically 6% from the measured one, and no crystal's mean error was much over 10%, except in two compounds of Eu, whose values were 20 and 51% too high."}, "notes": ["The indices and the reflectance, at normal incidence, hold well below the gap and above the vibrations, and the polarisability is by Clausius and Mossotti's relation. A single permittivity is a mean over directions, and the single index and the reflectance follow from the mean electronic permittivity. The principal indices are listed lowest first, and the birefringence is their spread.", "Tensors have x along a and y in the plane of a and b, and a Born tensor is that of the atom at its site's listed position, with a row for each direction of the field. An element's sites are numbered in the structure's order.", "The remaining notes are on the crystal's structure and ground state.", "In our tests on oxides, the gap in r²SCAN with a U missed measured ones by 0.5 eV on average, and was about as often too wide as too narrow.", "r²SCAN+U can choose the wrong magnetic order, or give one to a crystal that really has none."], "caution": "Some of these results are doubtful; see the notes after them.", "values": {"electronic_permittivity": 4.37, "refractive_index": 2.09, "principal_refractive_indices": [2.072, 2.09, 2.108], "birefringence": 0.036, "reflectance_below_the_gap": 0.124, "electronic_polarisability_Å3_per_formula_unit": 18.1, "electronic_permittivity_tensor": [[4.37, 0, 0], [0, 4.29, 0], [0, 0, 4.44]], "born_charges_e": [{"site": "Ba", "mean": 2.87, "tensor": [[2.74, 0, 0], [0, 3.21, 0], [0, 0, 2.65]]}, {"site": "La", "mean": 3.95, "tensor": [[3.86, 0, 0], [0, 3.85, 0], [0, 0, 4.15]]}, {"site": "Cr", "mean": 1.98, "tensor": [[2.43, 0, 0], [0, 1.59, 0], [0, 0, 1.92]]}, {"site": "O1", "mean": -2.4, "tensor": [[-3.11, 0, 0], [0, -1.46, 0], [0, 0, -2.63]]}, {"site": "O2", "mean": -2.59, "tensor": [[-2.45, 0, 0], [0, -2.76, 0.47], [0, 0.42, -2.56]]}]}, "structure": {"cell": {"a": 3.87, "b": 6.067, "c": 12.182}, "sites": [["Ba", "2a", 0, 0, 0], ["La", "4j", 0.5, 0, 0.2956], ["Cr", "2c", 0.5, 0.5, 0], ["O", "2d", 0.5, 0, 0.5], ["O", "8l", 0, 0.2446, 0.3545]], "relaxed_in": "r²SCAN+U (U = 1 eV on Cr)", "starting_structure": "a guess, made by putting other elements into a structure that a learned potential had relaxed, and scaling its cell"}, "ground_state": {"method": "r²SCAN+U", "program": "dft", "energy_above_hull_meV_per_atom": 112, "magnetic_order": "antiferromagnetic"}, "notes_on_the_results": {"notes": ["Where the gap without exact exchange is narrow or closed, as it is here, HSE06's electronic permittivity can be far off.", "The structure's stability wasn't tested in HSE06. In PBEsol+U a vibration at Γ is imaginary, at 37i cm⁻¹.", "The remaining notes are on the crystal's structure and ground state.", "The lowest calculated mixture of competing phases rests on the fitted energy of Cr, with which that metal's compounds are usually off by 0.1 eV for each of its atoms, and seldom by over 0.3. Alloys and other metal-rich compounds of Cr are left out in r²SCAN+U, and one of them might lower the mixture."]}, "run_times": {"this_property": ["HSE06 single point (18 atoms, 3×3×3 k-mesh, spin-polarised): 5.5 min on 16 vCPUs (Intel Xeon).", "HSE06 DFPT permittivity and Born charges with their ground state (18 atoms, 3×3×3 k-mesh, further k-points of its own for the field's response, spin-polarised): 10 min on 32 vCPUs (Intel Xeon).", "Together these used 6.8 vCPU-hours."]}}